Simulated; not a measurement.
{"formula": "Na2Cu3O4", "space_group": "C2/m", "property": "relaxed structure and formation energy", "method": {"name": "r²SCAN", "program": "dft", "known_error": "On oxides and halides in our tests, it missed measured formation enthalpies by 0.07 eV per atom and volumes by 1% on average. Its competing phases and elements may have used any of our builds. Put on one zero, their energies agreed within 0.13 meV per atom in nine of ten, but about one magnetic run in fifty ended in another state."}, "notes": ["A learned potential took the relaxation's first steps, and DFT finished it. No distortion of lower symmetry was looked for, except any that an order of spins or orbitals brings, so the crystal may be unstable against one.", "The hull is built from a list of measured and predicted phases of these elements, in the same method. Most of those were relaxed by a learned potential and then loosely by DFT, which in a few left the potential's cell as it was.", "In our tests the cohesive energies of 22 transition metals missed by 0.4 eV per atom on average, and a compound carries its elements' errors in proportion.", "A label such as Cu1 counts that element's sites, in the structure's order.", "The formation energy is relative to bcc Na, fcc Cu and O₂ molecules.", "r²SCAN binds monovalent Cu in oxides too weakly against divalent Cu and the metal, by about 0.1 eV for each Cu atom in our test against measurement. So it makes Cu₂O unstable against CuO and Cu, though the real one is stable.", "Its gap is called direct or indirect in the zone of the magnetic cell, which is twice as large as the crystal's primitive cell and folds its bands.", "r²SCAN can choose the wrong magnetic order, or give one to a crystal that really has none."], "caution": "Some of these results are doubtful; see the notes after them.", "values": {"formation_energy_eV_per_atom": -1.031, "energy_above_hull_meV_per_atom": 39, "cohesive_energy_eV_per_atom": 3.83, "band_gap_eV": 0.66, "gap_is_direct": false, "least_direct_gap_eV": 0.77, "density_g_per_cm3": 5.08, "volume_Å3_per_atom": 10.92, "magnetic_order": "antiferromagnetic", "kind_of_order_is_decided_in_this_method": true, "net_moment_μB_per_formula_unit": 0.0, "dimensions_of_bonding": 3, "is_polar": false, "nearest_neighbours_Å": {"Cu–O": 1.95, "Na–O": 2.3}, "neighbours": {"Na": "6 O (5 at 2.30 to 2.49 and 1 at 2.86 Å)", "Cu1": "4 O (2 at 1.98 and 2 at 1.99 Å) and 2 Cu at 2.92 Å [CuO₄ square]", "Cu2": "4 O (2 at 1.95 and 2 at 1.96 Å) and 1 Cu at 2.55 Å [CuO₄ square, angles 83 to 97°]", "O1": "3 Cu (2 at 1.95 and 1 at 1.99 Å) and 3 Na (2 at 2.31 and 1 at 2.86 Å)", "O2": "3 Cu (2 at 1.96 and 1 at 1.98 Å) and 3 Na (2 at 2.30 and 1 at 2.49 Å)"}, "shortest_distances_of_other_pairs_Å": {"Na–Cu": 2.9, "Na–Na": 2.92}, "lowest_mixture_of_other_formulas": [{"formula": "NaCu2O2", "space_group": "Pnma", "share_of_atoms": 0.556, "formation_energy_eV_per_atom": -1.0, "structure_is_from": "the Materials Project"}, {"formula": "NaCuO2", "space_group": "C2/m", "share_of_atoms": 0.444, "formation_energy_eV_per_atom": -1.158, "structure_is_from": "the Materials Project"}], "energy_above_that_mixture_meV_per_atom": 39}, "structure": {"cell": {"a": 13.39, "b": 2.916, "c": 5.322, "beta": 108.92}, "sites": [["Na", "4i", 0.2975, 0, 0.8035], ["Cu", "2a", 0, 0, 0], ["Cu", "4i", 0.3997, 0, 0.3981], ["O", "4i", 0.1058, 0, 0.3626], ["O", "4i", 0.1195, 0, 0.8588]], "relaxed_in": "r²SCAN", "before_relaxation": {"source": "a calculated one from the Materials Project", "space_group": "Immm", "cell": {"a": 2.961, "b": 5.374, "c": 12.872}, "sites": [["Na", "4i", 0, 0, 0.2025], ["Cu", "2b", 0, 0.5, 0.5], ["Cu", "4j", 0.5, 0, 0.3966], ["O", "8l", 0, 0.2388, 0.3879]]}}, "notes_on_the_results": {"notes": ["The crystal's relaxation began in space group Immm with 9 atoms in the primitive cell, and didn't keep that symmetry.", "Through its 6 O, Na shares edges with 6 Na and 6 Cu, and corners with 6 Cu. Through its 4 O, Cu1 shares edges with 4 Na, and corners with 4 Na and 8 Cu (Cu–O–Cu 109 to 118°). Through its 4 O, Cu2 shares edges with 4 Na and 2 Cu, and corners with 4 Na and 4 Cu (Cu–O–Cu 109 to 118°).", "Another structure of this formula, one from the Materials Project in space group Immm, lies 2 meV per atom above the crystal, which counts as a tie, and has nearly the same volume.", "Without a U, the gap in r²SCAN of a compound with moments on an open d shell can be several times too narrow."]}, "run_times": {"relaxation_and_ground_state": ["The learned potential PET-MAD, first guess at the structure, which DFT may not use (9 atoms): 8 s on 4 vCPUs (AMD EPYC).", "r²SCAN single point, 12 runs: from 6 s (9 atoms, 200 k-points, light settings) to 28 s (9 atoms, 480 k-points, spin-polarised) on 4 vCPUs (Intel Xeon), summing to 2.6 min.", "r²SCAN single point, 8 runs (18 atoms, spin-polarised): from 6 s (120 k-points, light settings) to 18 s (240 k-points) on 16 vCPUs (Intel Xeon), summing to 74 s.", "r²SCAN relaxation, 3 runs (spin-polarised): from 7 s (9 atoms, 200 k-points, 6 steps) to 21 s (18 atoms, 120 k-points, 9 steps) on 16 vCPUs (Intel Xeon), summing to 48 s.", "r²SCAN single point with band energies, 3 runs (18 atoms, 240 k-points, spin-polarised): from 8 s (bands at 20 k-points) to 42 s (bands at 184 k-points) on 16 vCPUs, summing to 72 s.", "Together these used 63 vCPU-minutes."]}}